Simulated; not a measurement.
{"formula": "MoCr2Ga", "space_group": "Ama2", "property": "altermagnetism and spin splitting", "method": {"name": "r²SCAN", "program": "The DFT code and BoltzTraP2 26.3.1", "known_error": "Its classing of a given order agreed with a second analysis for all 137 antiferromagnets in our tests, and r²SCAN overstated the largest splitting by 40% in the one metal that we set against photoemission (Yang et al., arXiv:2405.12575)."}, "notes": ["The remaining notes are on the crystal's structure and ground state.", "r²SCAN puts the magnetic metals Cr, Fe and Co too low in energy beside many of their compounds, so one that has been made can seem unstable, most of all where that element is among its competing phases.", "r²SCAN can give a metal moments that are too large, or that the real one lacks, and can choose the wrong order."], "caution": "The crystal's structure or ground state is in some doubt; see the notes after the results.", "values": {"is_altermagnet": true, "largest_spin_moment_within_a_sphere_μB": 2.36, "wave_type": "d", "mean_splitting_in_the_top_1_eV_of_filled_states_eV": 0.144, "mean_splitting_in_the_bottom_1_eV_of_empty_states_eV": 0.11, "largest_splitting_in_those_filled_states_eV": 0.629, "largest_spin_polarisation_of_a_current_percent": 22, "is_clearly_below_other_sorts_of_order": null, "best_other_order_less_best_altermagnet_meV_per_magnetic_atom": 37}, "structure": {"cell": {"a": 4.779, "b": 6.745, "c": 6.819}, "sites": [["Mo", "4b", 0.25, 0.1235, 0], ["Cr", "4a", 0, 0, 0.3713], ["Cr", "4b", 0.25, 0.3717, 0.2517], ["Ga", "4b", 0.25, 0.243, 0.6249]], "relaxed_in": "r²SCAN", "starting_structure": "a calculated one from the Open Quantum Materials Database"}, "ground_state": {"method": "r²SCAN", "program": "dft", "energy_above_hull_meV_per_atom": 133, "magnetic_order": "antiferromagnetic"}, "notes_on_the_results": {"notes": ["In the calculated order, spins are opposed in all of the Cr1–Cr1 pairs at 2.39 Å and in half of the Cr1–Cr2 pairs at 2.89 Å. An element's sites are numbered as they come in the structure. The real crystal's pattern can be another.", "It is an altermagnet, of d-wave type. No translation or inversion takes one spin's atoms to the other's, but a glide reflection does. So the two spins' bands are split, with a sign that changes across two surfaces through Γ. Of the orders that were searched, the best that isn't an altermagnet lies 38 meV per Cr higher. That compares the best order of each sort on the structure and k-points of the search's rougher runs, and so leaves out what each gains by relaxing. An order that alternates from cell to cell is no altermagnet. For each of the 5 distinct ways to double the cell, the one that is most like this order was also run, with no atom moved from this order's own relaxed structure. The lowest of those, which alternates across the (011) planes, lies 37 meV per Cr higher. The energy that is given for the best other order counts the lowest of the doubled cells too.", "The splittings leave out spin–orbit coupling, and are between each band and the same band of the other spin at its k-point. A mean splitting is over a mesh of 1,009 k-points that is skewed to keep off the planes where symmetry allows no splitting. The largest splitting found in the top 1 eV of the filled states is 0.63 eV, between −0.57 and +0.05 eV from the Fermi level, at a point near k = (0.39, 0.5, 0.5). Bands are paired in order of energy, which understates a splitting where they cross. By BoltzTraP2, at 300 K and with one relaxation time for both spins, a current is polarised by up to 22%, one way roughly along [1 2 2] and the other way roughly along [1 −2 2]. Here k is in the reciprocal axes of the conventional cell.", "The remaining notes are on the crystal's structure and ground state.", "In its magnetic order, a distortion strains the crystal by up to 0.5% and shifts atoms by up to 0.02 Å, which is averaged out in the structure that is given."]}, "run_times": {"this_property": ["r²SCAN single point with band energies (8 atoms, 864 k-points, bands at 504 k-points, spin-polarised): 78 s on 16 vCPUs (AMD EPYC).", "BoltzTraP2, band interpolation and Boltzmann transport for one spin (8 atoms, 6 bands, 902 irreducible k-points): 7 s on 16 vCPUs (AMD EPYC).", "r²SCAN single point, 6 runs (spin-polarised): from 24 s (8 atoms, 384 k-points) to 2.7 min (16 atoms, 192 k-points) on 16 vCPUs (AMD EPYC), summing to 6.8 min.", "Together these used 2.2 vCPU-hours."]}}